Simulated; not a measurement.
{"subject": "Zn₂SnO₄ with Zr on 12.5% of the Zn sites (3.1×10²¹ cm⁻³)", "series": ["Dopants on 12.5% of the Zn sites of Zn₂SnO₄ (3.1×10²¹ cm⁻³)", "Zr on Zn in Zn₂SnO₄"], "host": {"name": "Zn₂SnO₄", "space_group": "P4_122", "conventional_vectors_ang": {"a": [6.133, 0.0, 0.0], "b": [0.0, 6.133, 0.0], "c": [0.0, 0.0, 8.615]}, "about": "Its lattice was relaxed beforehand in our DFT code, with r²SCAN. It's an inverse spinel with its octahedral Zn and Sn ordered.", "conduction_edge_at": "Γ", "valence_edge_at": "0.56 of the way from Γ to Z"}, "cell": {"about": "One neutral dopant in a periodic cell with the undoped lattice, so the dopants form an ordered array, all of them substitutional, with no pairs, clusters or compensating defects. It doesn't show whether so much can be dissolved, or how much of it would be active in a real sample. In particular, one neutral dopant can't form a negative DX centre by taking another's electron.", "formula": "Zn7Sn4O16Zr", "nearest_dopants_apart_ang": 6.1, "vectors_ang": [[6.133, 0.0, 0.0], [0.0, 6.133, 0.0], [0.0, 0.0, 8.615]]}, "structure": {"method": "r²SCAN in VASP 6.6.1 (our patched build), on a k-mesh of 4×4×4, shifted off Γ, with our own optimiser. PBEsol first relaxed 12 starts with no symmetry in a cell of 56 atoms: the dopant on each of the 2 distinct sites, and on the best one or two, with its neighbours moved out or in, with a bond broken in either of two ways, and shaken. r²SCAN then relaxed the lowest few there, each with the symmetry that it nearly had, and the best once more with no symmetry and a bond stretched. That search was repeated in a cell of 28 atoms, where free electrons cost more, and its best form, if new, was tried too. The lowest, and up to five others that might be lower at this concentration, were then relaxed in this cell. A form with less symmetry is taken only if it's lower by about 0.03 eV. In r²SCAN, a dopant whose valence differs from the replaced atom's began with a moment, and unless one is given lost it, or was lower without it. A hybrid's own relaxation, which wasn't run, might trap a carrier that this leaves free.", "known_error": "The search can miss a lower form for a dopant with two or more spare electrons. ", "site": "Zn 4c, beside 4 O", "point_group": "1", "keeps_the_site's_symmetry": false, "dopant's_move_ang": 0.82, "bonds_ang": ["O 1.975", "O 2.013", "O 2.064", "O 2.147", "O 2.221", "O 2.690"], "the_replaced_atom's_bonds_ang": ["O 1.973", "O 1.973", "O 2.016", "O 2.016"], "atoms_near_the_dopant_ang": ["Zr 0.000 0.000 0.000", "O 0.069 -0.918 1.747", "O -1.643 0.806 -0.839", "O 1.642 0.874 -0.895", "O -1.189 -1.722 -0.478", "O 1.301 -1.737 -0.474", "O 0.041 2.266 1.449", "O 0.026 -0.711 -2.843"], "other_forms": [{"energy_over_it_eV": 0.25, "site": "Zn 4a, beside 6 O", "point_group": "2", "keeps_the_site's_symmetry": true, "dopant's_move_ang": 0.05, "bonds_ang": ["O 2.018", "O 2.018", "O 2.114", "O 2.114", "O 2.163", "O 2.163"]}, {"energy_over_it_eV": 0.72, "site": "Zn 4c, beside 4 O", "point_group": "2", "keeps_the_site's_symmetry": true, "dopant's_move_ang": 0.03, "bonds_ang": ["O 1.959", "O 1.959", "O 1.999", "O 1.999"]}], "notes": ["Here the host is distorted throughout the cell, which changes its bands too.", "Another site or form lies close, and the other methods might prefer it."]}, "lattice_strain": {"method": "r²SCAN in VASP 6.6.1 (our patched build): the doped cell's stress, less the undoped cell's and corrected for the plane waves' cutoff and the forces left on its atoms, over the host's stiffness. This is the strain that would free the cell, to first order, averaged over the dopant's orientations. It includes the free carriers' own effect. The bands below are at the undoped lattice, and the gap's further change is the undoped host's under this strain, in r²SCAN.", "known_error": "Against measured lattices, for 17 dopants in Si, Ge, diamond, GaAs, GaSb and two oxides, the median error in the strain over the dopants' density was 0.25 Å³, or 9%, with every sign right, which passed our check. In those oxides, Nb's in SrTiO₃ was 1% too large, and Sn's in In₂O₃ 37% too small. It has no layered host.", "mean_linear_strain_percent": 1.197, "by_axis_percent": {"across c": 0.628, "along c": 2.337}, "linear_strain_over_the_dopants'_density_ang3": 3.88, "gap's_further_change_eV": -0.185}, "bands": {"method": "Each method is a self-consistent run in VASP 6.6.1 (our patched build) on the structure above, with a Gaussian smearing of 0.08 eV and no spin–orbit coupling. Our own script unfolds its orbitals by projecting them on the host's Bloch states. A doped cell's band edge is where most of the weight of the host's edge state has gone, so the dopant's own states may lie in the gap beyond it. Where the dopant splits degenerate states, an edge or valley is the mean of those that fold onto one k-point of the cell. Changes are from the same cell with no dopant, and an edge's own shift is against the mean potential at the cores of the host's atoms beyond the dopant's neighbours. A share on an atom is that of the weight within all the atoms' spheres. Carriers count as free where over half of their orbital (or 35%, if that gives a whole number of them) lies on the host's few states nearest the edge, or nearly all on its nearest dozen, and the edge itself holds some. Two filled orbitals that share one such state evenly count as one. The plane waves reach 430 eV, with the PAW files O_GW, Sn_d, Zn_GW and Zr_sv. Levels are from the doped cell's valence edge, and their ranges are over the k-points that were run. The dopant's own are the states with over a quarter of their weight on it, within the energies that were looked at. For these levels, an edge that isn't well defined is taken as the undoped cell's, aligned by the potential at the cores, or, in a cell with no free carriers or partly filled band, as its lowest empty level, if that is higher.", "known_error": "Which of a dopant's carriers are bound, and its own levels, weren't checked against measurements, and one dopant in a cell can't be a mixture of charge states. Mo on 6.25% of In₂O₃'s In sites has no free electrons here in HSE06, though measured Mo-doped films have 2 to 5×10²⁰ cm⁻³. In our tests on F in ZnO and Al in Si, a cutoff of 620 eV with finer grids moved the meta-GGAs' change of gap, Fermi level and mass by at most 1%. For Al in 54 atoms of Si, a finer k-mesh moved HSE06's by 3%, 1% and under 1%. The array's shape matters. For 147 dopants in two shapes of cell, scaled to one concentration, r²SCAN's change of gap differed by a median of 0.012 eV (28% of it), and for one in ten by over 0.04 eV, or more than its own size.", "HSE06, a screened hybrid": {"k_mesh": "3×3×3, through Γ", "spin": "It was run without spin.", "outcome": "It gives no free carriers.", "undoped_gap_eV": 3.228, "conduction_edge": {"note": "It isn't well defined, since the dopant spreads its weight over levels that lie well apart.", "split_between": [{"shift_eV": -1.675, "weight_percent": 37}, {"shift_eV": 1.047, "weight_percent": 42}]}, "valence_edge": {"shift_eV": -0.057, "weight_kept_percent": 71, "on_the_dopant_percent": 0.1, "split_between": [{"shift_eV": -0.179, "weight_percent": 12}, {"shift_eV": -0.115, "weight_percent": 12}, {"shift_eV": -0.048, "weight_percent": 29}, {"shift_eV": 0.07, "weight_percent": 17}]}, "gap_between_the_cell's_filled_and_empty_bands_at_the_k_points_run_eV": 2.086, "conduction_band_at_the_level_that_one_electron_for_each_dopant_would_reach": {"slope_over_the_undoped_band's": 0.97, "with_only_the_seven_nearest_put_down_to_the_array": 0.95, "with_the_array's_own_slowing": 0.72, "weight_kept_percent": 54, "on_the_dopant_percent": 13.0, "mostly_in_its_shell": "d", "on_the_replaced_atom_when_undoped_percent": 3.3}, "impurity_bands_in_the_gap": [{"mean_eV": 0.12, "range_eV": [0.06, 0.17], "filled_percent": 100, "on_the_dopant_percent": 0, "on_its_neighbours_percent": 7, "can_hold_electrons": 2}, {"mean_eV": 2.09, "range_eV": [1.61, 2.25], "filled_percent": 100, "on_the_dopant_percent": 6, "on_its_neighbours_percent": 8, "can_hold_electrons": 2}], "dopant's_own_levels": [{"shell": "d", "lies": "in the conduction band", "mean_eV": 6.45, "range_eV": [5.19, 7.59], "filled_percent": 0, "on_the_dopant_percent": 46}], "energies_looked_at_eV": [-0.9, 7.8]}, "r²SCAN, a meta-GGA": {"k_mesh": "6×6×6, shifted off Γ", "spin": "It was run without spin.", "outcome": "It gives no free carriers.", "undoped_gap_eV": 2.006, "conduction_edge": {"note": "It isn't well defined, since the dopant spreads its weight over levels that lie well apart.", "split_between": [{"shift_eV": -1.018, "weight_percent": 43}, {"shift_eV": 1.127, "weight_percent": 35}]}, "valence_edge": {"shift_eV": -0.062, "weight_kept_percent": 71, "on_the_dopant_percent": 0.2, "split_between": [{"shift_eV": -0.225, "weight_percent": 16}, {"shift_eV": -0.042, "weight_percent": 21}, {"shift_eV": 0.029, "weight_percent": 28}]}, "gap_between_the_cell's_filled_and_empty_bands_at_the_k_points_run_eV": 1.395, "conduction_band_at_the_level_that_one_electron_for_each_dopant_would_reach": {"slope_over_the_undoped_band's": 0.96, "with_only_the_seven_nearest_put_down_to_the_array": 0.94, "with_the_array's_own_slowing": 0.7, "weight_kept_percent": 53, "on_the_dopant_percent": 14.0, "mostly_in_its_shell": "d", "on_the_replaced_atom_when_undoped_percent": 3.3}, "impurity_bands_in_the_gap": [{"mean_eV": 1.58, "range_eV": [1.05, 1.79], "filled_percent": 100, "on_the_dopant_percent": 6, "on_its_neighbours_percent": 8, "can_hold_electrons": 2}], "dopant's_own_levels": [{"shell": "d", "lies": "in the conduction band", "mean_eV": 5.59, "range_eV": [4.03, 8.51], "filled_percent": 0, "on_the_dopant_percent": 44}], "energies_looked_at_eV": [-1.0, 6.7]}, "TASK, a meta-GGA made for band gaps": {"k_mesh": "6×6×6, shifted off Γ", "spin": "It was run without spin.", "outcome": "It gives no free carriers.", "undoped_gap_eV": 2.893, "conduction_edge": {"note": "It isn't well defined, since the dopant spreads its weight over levels that lie well apart.", "split_between": [{"shift_eV": -1.661, "weight_percent": 32}, {"shift_eV": 0.918, "weight_percent": 45}]}, "valence_edge": {"shift_eV": -0.072, "weight_kept_percent": 71, "on_the_dopant_percent": 0.2, "split_between": [{"shift_eV": -0.222, "weight_percent": 15}, {"shift_eV": -0.049, "weight_percent": 24}, {"shift_eV": 0.024, "weight_percent": 24}]}, "gap_between_the_cell's_filled_and_empty_bands_at_the_k_points_run_eV": 2.002, "impurity_bands_in_the_gap": [{"mean_eV": 1.69, "range_eV": [1.3, 1.88], "filled_percent": 100, "on_the_dopant_percent": 6, "on_its_neighbours_percent": 8, "can_hold_electrons": 2}], "dopant's_own_levels": [{"shell": "d", "lies": "in the conduction band", "mean_eV": 6.32, "range_eV": [4.71, 9.03], "filled_percent": 0, "on_the_dopant_percent": 47}], "energies_looked_at_eV": [-1.0, 7.4]}, "LAK, a meta-GGA made for gaps and bonding": {"k_mesh": "6×6×6, shifted off Γ", "spin": "It was run without spin.", "outcome": "It gives no free carriers.", "undoped_gap_eV": 2.266, "conduction_edge": {"note": "It isn't well defined, since the dopant spreads its weight over levels that lie well apart.", "split_between": [{"shift_eV": -1.136, "weight_percent": 41}, {"shift_eV": 1.094, "weight_percent": 37}]}, "valence_edge": {"shift_eV": -0.06, "weight_kept_percent": 71, "on_the_dopant_percent": 0.2, "split_between": [{"shift_eV": -0.213, "weight_percent": 16}, {"shift_eV": -0.042, "weight_percent": 23}, {"shift_eV": 0.036, "weight_percent": 26}]}, "gap_between_the_cell's_filled_and_empty_bands_at_the_k_points_run_eV": 1.523, "impurity_bands_in_the_gap": [{"mean_eV": 1.68, "range_eV": [1.19, 1.89], "filled_percent": 100, "on_the_dopant_percent": 6, "on_its_neighbours_percent": 8, "can_hold_electrons": 2}], "dopant's_own_levels": [{"shell": "d", "lies": "in the conduction band", "mean_eV": 5.68, "range_eV": [4.22, 8.62], "filled_percent": 0, "on_the_dopant_percent": 47}], "energies_looked_at_eV": [-1.1, 6.9]}, "agreement": "The methods agree on the number of free carriers."}, "repeat_in_a_second_code": {"method": "This case was drawn to be run in PBEsol in both VASP and Quantum ESPRESSO 7.5 (PseudoDojo's norm-conserving potentials, at 90 Ry), on the same structure and k-points. That tests the programs and potentials, and not the functional or our unfolding, since both take VASP's weights. Nor are these strains predictions, as the atoms aren't at rest in PBEsol.", "conduction_band's_slope_over_the_undoped_one's": {"VASP": 0.987, "Quantum ESPRESSO": 0.989, "difference_percent": 0}, "linear_strain_over_the_dopants'_density_ang3": {"VASP": 3.41, "Quantum ESPRESSO": 3.31, "difference_percent": -3}}, "run_times": ["PBEsol bands of the doped cell in Quantum ESPRESSO (28 atoms): 259 s on 32 vCPUs (Intel Xeon).", "PBEsol bands of the undoped cell in Quantum ESPRESSO (28 atoms): 215 s on 32 vCPUs (AMD EPYC)."]}